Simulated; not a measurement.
{"formula": "MnRh5In4", "space_group": "P4/mmm", "property": "electric field gradients and quadrupole couplings", "method": {"name": "r²SCAN", "program": "dft", "known_error": "In our tests on 74 crystals, none a known magnet or with a U, 83 quadrupole couplings lay typically 10% from the measured ones, but small ones can be far off, and in four salts with nearly degenerate d orbitals Fe's Mössbauer splittings were mostly 1.6 to 3 times too large."}, "notes": ["The gradients are for atoms at rest. Vzz is the tensor's principal value of largest size. A coupling is the size of eQVzz/h, for the isotope's tabulated quadrupole moment Q (Stone, IAEA, INDC(NDS)-0833, 2021). A site's number counts its element's sites in the structure's order.", "Spin–orbit coupling is left out, which can move the gradients at and beside In. In our tests it moved some heavy elements' by next to nothing, and Bi's in Bi₂Se₃ by over half.", "The gradients are those of the magnetic state, whose order, uneven filling of the orbitals or slight distortion can give a site a gradient or an asymmetry that the structure's symmetry forbids. Where it makes a site's atoms differ, the largest is given. An NQR line leaves out the hyperfine field of that order, which would split it.", "The remaining notes are on the crystal's structure and ground state.", "r²SCAN can give a metal moments that are too large, or that the real one lacks, and can choose the wrong order."], "caution": "Some of these results are doubtful; see the notes after them.", "values": {"sites": {"Mn": {"Vzz_1e21_V_per_m2": 0.81, "asymmetry": 0.0, "isotope": "55Mn", "quadrupole_coupling_size_MHz": 6.43, "highest_NQR_line_MHz": 1.93}, "Rh1": {"Vzz_1e21_V_per_m2": 0.26, "asymmetry": 0.0}, "Rh2": {"Vzz_1e21_V_per_m2": -0.59, "asymmetry": 0.0}, "Rh3": {"Vzz_1e21_V_per_m2": null}, "In1": {"Vzz_1e21_V_per_m2": -1.54, "asymmetry": 0.0, "Vzz_axis": "along c (towards a neighbouring Mn)", "isotope": "115In", "quadrupole_coupling_size_MHz": 28.8, "highest_NQR_line_MHz": 4.8}, "In2": {"Vzz_1e21_V_per_m2": 0.05, "asymmetry": 0.0, "Vzz_axis": "along c", "isotope": "115In", "quadrupole_coupling_size_MHz": 0.845, "highest_NQR_line_MHz": 0.141}}}, "structure": {"cell": {"a": 3.179, "c": 15.816}, "sites": [["Mn", "1a", 0, 0, 0], ["Rh", "1d", 0.5, 0.5, 0.5], ["Rh", "2h", 0.5, 0.5, 0.0937], ["Rh", "2h", 0.5, 0.5, 0.2967], ["In", "2g", 0, 0, 0.192], ["In", "2g", 0, 0, 0.3976]], "relaxed_in": "r²SCAN", "starting_structure": "a calculated one from the Alexandria database"}, "ground_state": {"method": "r²SCAN", "program": "dft", "energy_above_hull_meV_per_atom": 17, "magnetic_order": "ferromagnetic"}, "notes_on_the_results": {"notes": ["In 10²¹ V/m², Vzz comes out as −0.18 (asymmetry 0.00) at Rh3. That isn't given as a value, since it changes much with the k-points.", "At In2, a coarser mesh of k-points changes the gradient by 20%.", "By Löwdin's projections, In1's p orbital along the axis of Vzz holds 0.77 electrons, and the two across it 0.71 each on average; In2's p orbital along the axis of Vzz holds 0.70 electrons, and the two across it 0.70 each on average. These counts move charge from anions to cations, so they compare only between sites with like neighbours, and to about 0.03 electron. In our tests an imbalance of under 0.2 electron followed the gradient poorly.", "At Mn, Rh1 and Rh2, a coarser mesh of k-points may change the gradient by up to a quarter, or by 0.04 × 10²¹ V/m² where it is small."]}, "run_times": {"this_property": ["r²SCAN single point with electric field gradients, 2 runs (10 atoms, spin-polarised): 35 s (1,176 k-points) and 79 s (2,592 k-points) on 16 vCPUs (AMD EPYC).", "r²SCAN single point (10 atoms, 576 k-points, spin-polarised): 28 s on 16 vCPUs (AMD EPYC).", "Together these used 38 vCPU-minutes."]}}